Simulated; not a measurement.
{"formula": "PdTiO4", "space_group": "I4_1md", "property": "point defect", "of": {"defect": "interstitial H"}, "method": {"name": "r²SCAN supercell at one k-point, searched from several starting structures in PBEsol, corrected for its size, and set against HSE06's band edges", "program": "VASP 6.6.1, with our DFT code for the band edges and the permittivity, and pydefect 0.10.1 for the correction", "known_error": "Hydrogen's levels were 0.07 eV from measured ones on average in eight semiconductors; formation energies were 0.5 eV off for Schottky and Frenkel pairs, nearly all in halides, and a like calculation of neutral oxygen vacancies was 0.8 eV off."}, "notes": ["Charges from +1 to −1 were calculated, in a supercell of 96 atoms whose images lie 11.0 Å apart. There, at one mean-value k-point, away from Γ, VASP relaxed twelve defect structures with PBEsol, and then, with r²SCAN, the best at each charge that the defect held. A relaxation stops, often at its first step in the second functional, once it is predicted to gain under 4 meV more in the first or 8 meV in the second, and that gain is counted. One that runs out of steps may have up to 50 meV left. The size correction (after Kumagai and Oba) uses a static permittivity of 30 to 51 by axis.", "Only its likeliest places were calculated, so a lower one may have been missed. Only the nearest neighbours are listed, so longer bonds may be left out."], "caution": "Some of these results are doubtful; see the notes after them.", "structure": {"cell": {"a": 6.477, "c": 6.044}, "sites": [["Pd", "4a", 0, 0, 0], ["Ti", "4a", 0, 0, 0.4919], ["O", "8b", 0, 0.305, 0.5038], ["O", "8b", 0, 0.306, 0.99]], "relaxed_in": "r²SCAN", "starting_structure": "a calculated one from the Alexandria database"}, "values": {"host_band_gap_eV": 2.16, "stable_charges": [1, 0], "further_charges_may_be_stable": true, "transition_levels": [{"charges": "+1/0", "above_valence_band_eV": null, "below_conduction_band_eV": null}], "formation_energy_with_fermi_level_at_valence_band_top_eV": {"+1": -1.17, "0": null}, "formation_energy_with_fermi_level_in_mid_gap_eV": -0.09, "growth_for_these_energies": {"chemical_potentials_from_elements_at_0_K_eV": {"H": -1.5}, "in_equilibrium_with": ["the phases into which the crystal would decompose, in its place", "solid PdO₂ (structure by analogy)", "solid H₂O from the Materials Project", "solid Pd₂O₃ from OQMD"]}}, "ground_state": {"method": "r²SCAN", "program": "our DFT code", "energy_above_hull_meV_per_atom": 27, "magnetic_order": "none"}, "notes_on_the_results": {"notes": ["Aligned by the mean electrostatic potential, HSE06's valence-band top lies 0.95 eV below r²SCAN's, and its conduction-band bottom 0.40 eV above r²SCAN's, whose gap is 0.81 eV with the supercell's settings. Unless it is said below, a deep level stays put while those edges move, so its depth changes by that edge's shift.", "The level (+1/0) isn't settled: at a charge of 0, not every starting structure settled in the search for a distortion that traps its electron. It isn't known whether the defect can turn negative.", "At a charge of +1, it has 1 O at 1.01 Å.", "By these energies the crystal can't form from O₂ at 1000 K and 1 bar (−1.10 eV for O), so, of the growths that its competing phases allow, the one that needs the least of that gas is taken, whether or not it is the best. These energies put the crystal 27 meV per atom above its competing phases of other formulas, which is within the functional's error, so it is taken as level with them, which narrows the chemical potentials' range or fixes them. From H₂ gas at 1000 K and 1 bar, whatever else that would form, H⁺ costs −1.95 eV with the Fermi level at the valence-band top.", "These further numbers aren't settled. With a calculated band mass of 0.88 free-electron masses, a hydrogen-like model would bind the electron at a charge of 0 by under 0.01 eV.", "These numbers aren't settled, and are only for information. With the Fermi level at the valence-band top, the formation energy came out at 0.99 eV or less at a charge of 0. A bound isn't a run's energy, but that of the next charge with a weakly bound carrier added.", "Steam and hydrogen's other gaseous compounds are counted only as solids at 0 K, so in a crystal that hydrogen reduces easily the true formation energy is higher. With the Fermi level less than 1.17 eV above the valence-band top its energy is below zero, so it would form until it had pushed the Fermi level back.", "The remaining notes are on the crystal's structure and ground state.", "In our tests on compounds of Rh, Ir, Pd, Pt or Au with oxygen or a halogen, so narrow a gap in r²SCAN was typically 45 to 65% narrower than HSE06's, which may itself be too wide."]}, "run_times": {"this_property": ["Our DFT code, r²SCAN single point (12 atoms, 72 k-points): 9 s on 4 vCPUs (Intel Xeon).", "Our DFT code, HSE06 single point with band energies (12 atoms, 5×5×5 k-mesh, bands at 5 k-points): 54 s on 16 vCPUs (Intel Xeon).", "Our DFT code, r²SCAN single point with band energies (12 atoms, 192 k-points, bands at 4 k-points): 11 s on 4 vCPUs (Intel Xeon).", "Our DFT code, r²SCAN DFPT Γ-point phonons, permittivity and Born charges with their ground state (12 atoms, 192 k-points, further k-points of its own for the field's response): 56 s on 16 vCPUs (Intel Xeon).", "pydefect, finite-size charge corrections, 12 runs: 2 s each on 4 vCPUs (Intel Xeon), summing to 24 s.", "Its runs, timed or not, include those on the perfect crystal, and any on an element, but not those behind its hull of competing phases."]}}